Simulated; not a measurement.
{"formula": "Zn2SiO4", "space_group": "Imma", "property": "orbital make-up of the electronic states", "method": {"name": "r²SCAN, with Löwdin's projections of the states", "program": "our DFT code", "known_error": "In our tests on 61 crystals, our DFT code and VASP agreed within 0.05 eV on a centre and 1 point on a share nine times in ten, but another choice of orbitals often changes a share by 10 to 60% of itself, and typically moves a centre by 0.1 eV, or by 0.3 for an early metal's d and 0.7 for a metal's p."}, "notes": ["Our DFT code projects the states on free atoms' orbitals, made orthogonal by Löwdin's method, and our own script averages over energy, so counts and shares are approximate.", "A shell's centre is the mean energy of the middle 80% of its filled states, over all its element's atoms, and its marks are the means around their 10% and 90% points. Its count includes its share of the bonds, so a formally empty shell has one too.", "What a shell has below the lowest energy that is counted, as in the 2s bands of N, O and F, is left out, so its count can be short.", "In our tests against measurement (in arXiv:1505.05245 and arXiv:2007.11150), r²SCAN put the d states of Zn and Cd 1.6 to 3.2 eV too high.", "Energies are from the valence-band top, and states are counted down to −12 eV, or −17 for Zn 3d. A shell may have gaps between its marks, so its centre is a mean and needn't be a level. Weight in a distant band can pull a mark far out, and the centre too.", "The shares of the highest filled and the lowest empty state are means over any states that are degenerate with them. Those within 0.3 eV can differ, since a flatter band nearby can outweigh that state.", "The remaining notes are on the crystal's structure and ground state.", "A real form can lie above another if it is made at high pressure or temperature. DFT can also misrank two forms, as r²SCAN puts rutile above anatase, and hcp Co above bcc.", "The gap in r²SCAN is typically 20 to 30% too narrow, by our tests."], "caution": "Some of these results are doubtful; see the notes after them.", "structure": {"cell": {"a": 5.736, "b": 11.498, "c": 8.389}, "sites": [["Zn", "4a", 0, 0, 0], ["Zn", "4e", 0, 0.25, 0.0303], ["Zn", "8g", 0.25, 0.6258, 0.25], ["Si", "8h", 0, 0.1208, 0.3828], ["O", "4e", 0, 0.25, 0.285], ["O", "4e", 0, 0.25, 0.7852], ["O", "8h", 0, 0.012, 0.2571], ["O", "16j", 0.2367, 0.123, 0.4916]], "relaxed_in": "r²SCAN", "starting_structure": "a measured one from the Crystallography Open Database"}, "values": {"filled_shells": {"Zn 3d": {"electrons_per_atom": 9.9, "centre_eV": -4.72, "lower_mark_eV": -6.0, "upper_mark_eV": -2.7}, "Si 3p": {"electrons_per_atom": 0.9, "centre_eV": -5.41, "lower_mark_eV": -7.3, "upper_mark_eV": -2.4}, "O 2p": {"electrons_per_atom": 5.3, "centre_eV": -3.68, "lower_mark_eV": -7.0, "upper_mark_eV": -1.0}}, "shares_within_0.3_eV_of_the_valence_band_top_percent": {"O 2p": 78, "Zn 3d": 20, "the rest": 2}, "shares_within_0.3_eV_of_the_conduction_band_bottom_percent": {"O 2p": 4, "the rest": 96}, "shares_of_the_highest_filled_state_percent": {"O 2p": 80, "Zn 3d": 19, "the rest": 1}, "shares_of_the_lowest_empty_state_percent": {"O 2p": 1, "the rest": 99}}, "ground_state": {"method": "r²SCAN", "program": "our DFT code", "energy_above_hull_meV_per_atom": 83, "magnetic_order": "none"}, "notes_on_the_results": {"notes": ["The rest of the states lies in shells that aren't named, such as most elements' outer s, or in no orbital, as between the atoms. At the conduction-band bottom it is so large that the named shells are a poor description. Most metals' empty p shells aren't projected on, so their neighbours' counts and shares take in part of that weight.", "The remaining notes are on the crystal's structure and ground state.", "The crystal lies 83 meV per atom above another structure of this formula, a measured one (COD 9007627) in space group R-3."]}, "run_times": {"this_property": ["Our DFT code, r²SCAN single point with density of states (28 atoms, 6×6×6 k-mesh, 12×12×12 k-mesh for the density of states): 64 s on 16 vCPUs (AMD EPYC)."]}}